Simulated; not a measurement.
{"formula": "VGa3", "space_group": "I4/mmm", "property": "relaxed structure and formation energy", "method": {"name": "r²SCAN", "program": "dft", "known_error": "On alloys and other crystals with few anions or none in our tests, it missed measured formation enthalpies by 0.05 eV per atom and volumes by 1.5% on average. Its competing phases and elements may have used any of our builds. Put on one zero, their energies agreed within 0.13 meV per atom in nine of ten, but about one magnetic run in fifty ended in another state."}, "notes": ["A learned potential took the relaxation's first steps, and DFT finished it. No distortion of lower symmetry was looked for, except any that an order of spins or orbitals brings, so the crystal may be unstable against one.", "The hull is built from a list of measured and predicted phases of these elements, in the same method. Most of those were relaxed by a learned potential and then loosely by DFT, which in a few left the potential's cell as it was.", "In our tests the cohesive energies of 22 transition metals missed by 0.4 eV per atom on average, and a compound carries its elements' errors in proportion.", "A label such as Ga1 counts that element's sites, in the structure's order.", "The formation energy is relative to bcc V and α-Ga.", "Our list of phases has no other structure of this formula, so none was compared."], "caution": "Some of these results are doubtful; see the notes after them.", "structure": {"cell": {"a": 3.699, "c": 8.411}, "sites": [["V", "2a", 0, 0, 0], ["Ga", "2b", 0, 0, 0.5], ["Ga", "4d", 0, 0.5, 0.25]], "relaxed_in": "r²SCAN", "before_relaxation": {"source": "a calculated one from the Alexandria database", "space_group": "I4/mmm", "cell": {"a": 3.735, "c": 8.505}, "sites": [["V", "2a", 0, 0, 0], ["Ga", "2b", 0, 0, 0.5], ["Ga", "4d", 0, 0.5, 0.25]]}}, "values": {"formation_energy_eV_per_atom": -0.192, "energy_above_hull_meV_per_atom": 74, "cohesive_energy_eV_per_atom": 3.49, "band_gap_eV": 0.0, "states_at_fermi_level_per_eV_per_atom": 0.19, "unenhanced_sommerfeld_coefficient_mJ_per_K2_per_mol_of_atoms": 0.44, "density_g_per_cm3": 7.51, "volume_Å3_per_atom": 14.38, "magnetic_order": "none", "dimensions_of_bonding": 3, "is_polar": false, "nearest_neighbours_Å": {"Ga–Ga": 2.62, "V–Ga": 2.62}, "neighbours": {"V": "12 Ga (4 at 2.62 and 8 at 2.80 Å) [cuboctahedron]", "Ga1": "4 V at 2.62 Å and 8 Ga at 2.80 Å [cuboctahedron]", "Ga2": "8 Ga (4 at 2.62 and 4 at 2.80 Å) and 4 V at 2.80 Å [cuboctahedron]"}, "shortest_distances_of_other_pairs_Å": {"V–V": 3.7}, "lowest_mixture_of_other_formulas": [{"formula": "V2Ga5", "space_group": "P4/mbm", "share_of_atoms": 0.875, "formation_energy_eV_per_atom": -0.305, "structure_is_from": "the Materials Project"}, {"formula": "Ga", "share_of_atoms": 0.125}], "energy_above_that_mixture_meV_per_atom": 74}, "notes_on_the_results": {"notes": ["The states at the Fermi level are averaged over about 0.1 eV. Its bands overlap so little that this average may be what gives it most of them, so they and the Sommerfeld coefficient are only rough.", "The relaxed crystal is itself among the listed phases, one built by analogy with a form of VAl₃.", "No lower state came from starting with parallel or opposed spins.", "It has no gap, as the valence and conduction bands overlap, by at least 0.16 eV.", "Its bands, in r²SCAN, touch or overlap only slightly, and that functional can close a real gap."]}, "run_times": {"relaxation_and_ground_state": ["The learned potential PET-OMat, first guess at the structure, which DFT may not use (4 atoms): 9 s on 4 vCPUs (AMD EPYC).", "r²SCAN single point, 8 runs: from 5 s (4 atoms, 600 k-points, light settings) to 13 s (8 atoms, 300 k-points, spin-polarised, light settings) on 4 vCPUs (AMD EPYC), summing to 63 s.", "r²SCAN relaxation (4 atoms, 600 k-points, 5 steps): 8 s on 4 vCPUs (AMD EPYC).", "r²SCAN relaxation (4 atoms, 3,888 k-points, 4 steps): 11 s on 16 vCPUs (AMD EPYC).", "r²SCAN single point with band energies, 3 runs (4 atoms, 864 k-points): from 4 s (bands at 32 k-points) to 6 s (bands at 336 k-points) on 4 vCPUs (AMD EPYC), summing to 14 s.", "r²SCAN single point with band energies (4 atoms, 864 k-points, bands at 1,068 k-points): 8 s on 16 vCPUs (AMD EPYC).", "Together these used 11 vCPU-minutes."]}}